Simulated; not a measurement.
{"formula": "VMnRuRh", "space_group": "F-43m", "property": "Mössbauer parameters", "of": {"nucleus": "99Ru"}, "method": {"name": "r²SCAN", "program": "dft", "known_error": "In our tests its isomer shifts missed 11 measured ones by 0.06 mm/s on average, of a range of 1.9."}, "notes": ["The parameters are for atoms at rest. Velocities are for the γ ray of 89.4 keV.", "The hyperfine field rests on the calculated magnetic order, leaves out its orbital and dipolar parts, which can be as large, and isn't given as a value. In our tests on two oxides, with parallel spins, it was 0.9 and 2.9 times the measured one.", "The isomer shift is against Ru metal, from the density at the nucleus by a straight line that is fitted to the measured shifts of 11 sites. Four of those are complex ions, which we calculated in salts of our own choice.", "The remaining notes are on the crystal's structure and ground state.", "r²SCAN can give a metal moments that are too large, or that the real one lacks, and can choose the wrong order."], "structure": {"cell": {"a": 6.017}, "sites": [["V", "4a", 0, 0, 0], ["Mn", "4b", 0.5, 0.5, 0.5], ["Ru", "4c", 0.25, 0.25, 0.25], ["Rh", "4d", 0.75, 0.75, 0.75]], "relaxed_in": "r²SCAN", "starting_structure": "a calculated one from the Alexandria database"}, "values": {"sites": {"Ru": {"isomer_shift_mm_per_s": -0.11, "quadrupole_coupling_mm_per_s": 0, "contact_hyperfine_field_T": null}}}, "ground_state": {"method": "r²SCAN", "program": "dft", "energy_above_hull_meV_per_atom": 40, "magnetic_order": "ferromagnetic"}, "notes_on_the_results": {"notes": ["At Ru the calculation gives a contact hyperfine field of −26.2 T, counted as positive along the crystal's net spin moment.", "By Löwdin's projections, Ru's d orbitals hold 7.48 electrons. These counts move charge from anions to cations, so they compare only between sites with like neighbours, and to about 0.03 electron."]}, "run_times": {"this_property": ["r²SCAN single point with electric field gradients (4 atoms, 26×26×26 k-mesh, spin-polarised): 44 s on 16 vCPUs (AMD EPYC).", "r²SCAN single point with electric field gradients (4 atoms, 19×19×19 k-mesh, spin-polarised): 84 s on 4 vCPUs (AMD EPYC).", "r²SCAN single point (4 atoms, 16×16×16 k-mesh, spin-polarised): 64 s on 4 vCPUs (AMD EPYC).", "Together these used 22 vCPU-minutes."]}}